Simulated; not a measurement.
{"formula": "Ca2PtO4", "space_group": "Pbca", "property": "spin–orbit splittings at the band edges", "method": {"name": "r²SCAN with spin–orbit coupling", "program": "dft", "known_error": "In our tests on 11 semiconductors with no atom heavier than tellurium, r²SCAN's split-off energies were typically 5% under the measured ones (in Carrier and Wei, arXiv:cond-mat/0403409), while its gaps are usually too narrow, and its spin splittings have had only one test against measurement (Sakano et al., arXiv:1205.3005)."}, "notes": ["The bands, and so the gap, were made self-consistent with spin–orbit coupling, with no atom moved.", "The crystal has an inversion, which with time reversal keeps every level twofold, so no band's spins are split.", "The remaining notes are on the crystal's structure and ground state.", "In our tests on compounds of Rh, Ir, Pd, Pt or Au with oxygen or a halogen, the gap in r²SCAN was typically 30 to 50% narrower than HSE06's, which may itself be too wide."], "caution": "Some of these results are doubtful; see the notes after them.", "structure": {"cell": {"a": 5.168, "b": 5.68, "c": 12.088}, "sites": [["Ca", "8c", -0.0039, 0.0764, 0.3471], ["Pt", "4a", 0, 0, 0], ["O", "8c", 0.0659, 0.0164, 0.8339], ["O", "8c", 0.181, 0.1937, 0.5357]], "relaxed_in": "r²SCAN", "starting_structure": "a calculated one from the Alexandria database"}, "values": {"r²SCAN_gap_without_the_coupling_eV": 1.26, "r²SCAN_gap_with_the_coupling_eV": 1.18, "valence_top_at": "Γ", "conduction_bottom_at": "Γ", "valence_spin_splitting_meV": 0, "valence_spin_splitting_coefficient_α_eV_Å": 0, "conduction_spin_splitting_meV": 0, "conduction_spin_splitting_coefficient_α_eV_Å": 0}, "ground_state": {"method": "r²SCAN", "program": "dft", "energy_above_hull_meV_per_atom": 36, "magnetic_order": "none"}, "notes_on_the_results": {"notes": ["Without the coupling, the valence edge at Γ has three levels within 187 meV. With it, the second pair of levels there lies 101 meV lower than the first, and the third 375 meV lower. The closest fit to one threefold level has a split-off energy of 297 meV. That doesn't count as a value, since without the coupling another level lies only 181 meV beyond them, and may be among those pairs.", "Without the coupling, the conduction edge isn't a threefold level that lies clear of the other bands, so it gets no split-off energy.", "The remaining notes are on the crystal's structure and ground state.", "The crystal lies 36 meV per atom above another structure of this formula, one from OQMD in space group Pbam."]}, "run_times": {"this_property": ["r²SCAN+SOC single point with band energies (28 atoms, 24 k-points, with a search for the band edges over many further k-points): 23 s on 16 vCPUs (AMD EPYC)."]}}